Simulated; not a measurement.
{"formula": "ZnAl2Te2Se2", "space_group": "C2", "property": "band gap under pressure", "method": {"name": "r²SCAN+rVV10, from cells of slightly less and more volume with the shape and atoms relaxed, at 0 K", "program": "dft", "known_error": "In our tests of r²SCAN on nine mostly stiff crystals without moments, the gap's dE/d ln V was on average 1.0 eV from the measured one and its dE/dP 7 meV per GPa, though a soft crystal's error per GPa can be many times that."}, "notes": ["The slopes leave out spin–orbit coupling, which can change them.", "The remaining notes are on the crystal's structure and ground state.", "The gap in r²SCAN+rVV10 is typically 20 to 30% too narrow, by our tests.", "With spin–orbit coupling a gap in r²SCAN+rVV10 is usually too narrow, so it needn't be nearer the real one than the gap without."], "caution": "Some of these results are doubtful; see the notes after them.", "values": {"gap_slope_with_pressure_meV_per_GPa": null, "gap_slope_with_log_volume_eV": null, "least_direct_gap_slope_with_log_volume_eV": null, "hydrostatic_bulk_modulus_GPa": 41.6}, "structure": {"cell": {"a": 8.093, "b": 11.251, "c": 5.802, "beta": 133.95}, "sites": [["Zn", "2a", 0, 0, 0], ["Al", "2a", 0, 0.4973, 0], ["Al", "2b", 0, 0.2659, 0.5], ["Te", "4c", 0.229, 0.6386, 0.4951], ["Se", "4c", 0.2446, 0.3739, -0.0015]], "relaxed_in": "r²SCAN+rVV10", "starting_structure": "a calculated one from the Open Quantum Materials Database"}, "ground_state": {"method": "r²SCAN+rVV10", "program": "dft", "energy_above_hull_meV_per_atom": 21, "band_gap_eV": 1.93, "band_gap_with_spin_orbit_eV": 1.81, "magnetic_order": "none"}, "notes_on_the_results": {"notes": ["With 2% less and more volume (steps of 0.02 in ln V), and the shape and atoms relaxed, the pressure changes by +0.87 and −0.80 GPa, which is a bulk modulus of 41.6 GPa. Each 1% of volume changes a by 0.28%, b by 0.34% and c by 0.31%, and the angles too.", "The r²SCAN+rVV10 gap changes by +10 meV when squeezed and by −30 meV when stretched. Those make no single slope. The squeezed side alone gives a dE/d ln V of −0.49 eV and the stretched side −1.48, and neither counts as a result.", "The least direct gap changes by 0 meV when squeezed and by −15 meV when stretched. Those make no single slope. The squeezed side alone gives a dE/d ln V of −0.02 eV and the stretched side −0.75, and neither counts as a result."]}, "run_times": {"this_property": ["r²SCAN+rVV10 relaxation in a fixed cell, 9 runs (7 atoms, 200 k-points): from 10 s (1 step) to 30 s (5 steps) on 16 vCPUs (AMD EPYC), summing to 3.0 min.", "r²SCAN+rVV10 single point with band energies, 3 runs (7 atoms, 48 k-points): from 16 s (bands at 51 k-points) to 17 s (bands at 52 k-points) on 4 vCPUs (AMD EPYC), summing to 50 s.", "Together these used 51 vCPU-minutes."]}}